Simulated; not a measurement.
{"formula": "ScZr2Pt", "space_group": "Immm", "property": "electric field gradients and quadrupole couplings", "method": {"name": "r²SCAN", "program": "dft", "known_error": "These runs use the DFT code's usual PAW data, as the ground state did."}, "notes": ["The gradients are for atoms at rest. Vzz is the tensor's principal value of largest size. A coupling is the size of eQVzz/h, for the isotope's tabulated quadrupole moment Q (Stone, IAEA, INDC(NDS)-0833, 2021).", "Spin–orbit coupling is left out, which can move the gradients at and beside Pt. In our tests it moved some heavy elements' by next to nothing, and Bi's in Bi₂Se₃ by over half.", "We haven't compared a gradient at Pt with measurement, so the known error doesn't cover it.", "The gradients are those of the magnetic state, whose order, uneven filling of the orbitals or slight distortion can give a site a gradient or an asymmetry that the structure's symmetry forbids. Where it makes a site's atoms differ, the largest is given. An NQR line leaves out the hyperfine field of that order, which would split it."], "caution": "Some of these results are doubtful; see the notes after them.", "structure": {"cell": {"a": 3.508, "b": 4.69, "c": 9.873}, "sites": [["Sc", "2a", 0, 0, 0], ["Zr", "4j", 0.5, 0, 0.2713], ["Pt", "2c", 0.5, 0.5, 0]], "relaxed_in": "r²SCAN", "starting_structure": "a calculated one from the Alexandria database"}, "values": {"sites": {"Sc": {"Vzz_1e21_V_per_m2": 0.93, "asymmetry": 0.79, "isotope": "45Sc", "quadrupole_coupling_size_MHz": 4.97, "highest_NQR_line_MHz": 0.993}, "Zr": {"Vzz_1e21_V_per_m2": 9.29, "asymmetry": 0.41, "isotope": "91Zr", "quadrupole_coupling_size_MHz": 39.5, "highest_NQR_line_MHz": 11.5}, "Pt": {"Vzz_1e21_V_per_m2": 18.4, "asymmetry": 0.11, "Vzz_axis": "along a"}}}, "ground_state": {"method": "r²SCAN", "program": "dft", "energy_above_hull_meV_per_atom": 127, "magnetic_order": "antiferromagnetic", "kind_of_order_is_decided_in_this_method": false}, "notes_on_the_results": {"notes": ["By Löwdin's projections in the DFT code, Pt's d orbitals hold 8.93 electrons, and dxy + dx²−y² − (dxz + dyz)/2 − dz² is −0.05, with z along the axis of Vzz. These counts move charge from anions to cations, so they compare only between sites with like neighbours, and to about 0.03 electron. A positive imbalance makes Vzz more positive, but uneven p orbitals, which aren't counted, often outweigh it.", "The gradient at Pt is what is left of large parts that cancel.", "At Sc and Zr, a coarser mesh of k-points may change the gradient by up to a quarter, or by 0.04 × 10²¹ V/m² where it is small.", "The remaining notes are on the crystal's structure and ground state.", "The magnetic order is undecided, since the lowest states are too close to rank with confidence. DFT often gives a metal weak moments that the real one lacks, so this one's may not be real."]}, "run_times": {"this_property": ["r²SCAN single point with electric field gradients (8 atoms, 2,448 k-points, spin-polarised): 2.8 min on 16 vCPUs (Intel Xeon).", "r²SCAN single point with electric field gradients on a coarser k-mesh as a check (8 atoms, 1,170 k-points, spin-polarised): 94 s on 16 vCPUs (Intel Xeon).", "r²SCAN single point (8 atoms, 1,440 k-points, spin-polarised): 77 s on 16 vCPUs (AMD EPYC).", "Together these used 90 vCPU-minutes."]}}